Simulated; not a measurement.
{"formula": "W2C", "space_group": "Pnnm", "property": "plasma frequency and Fermi velocity", "method": {"name": "r²SCAN", "program": "The DFT code and BoltzTraP2 26.3.1", "known_error": "In our tests on 28 metals, its plasma frequencies missed the measured ones by 13% in the median and were mostly too high, most of all in the magnets Fe and FeSn, at 1.7 and 2.6 times the measured."}, "notes": ["BoltzTraP2 interpolated the bands from 440 irreducible k-points. The sums over the Fermi surface are at 300 K, without spin–orbit coupling. The plasma frequency is Drude's, unscreened. All electrons are taken to have one mean free path λ, which isn't calculated. Correlations that make electrons heavier are left out."], "caution": "The crystal's structure or ground state is in some doubt; see the notes after the results.", "structure": {"cell": {"a": 4.682, "b": 5.272, "c": 3.021}, "sites": [["W", "4g", 0.2405, 0.3414, 0], ["C", "2a", 0, 0, 0]], "relaxed_in": "r²SCAN", "starting_structure": "a calculated one from the Open Quantum Materials Database"}, "values": {"plasma_frequency_eV": 6.25, "rms_fermi_velocity_1e5_m_per_s": 6.26, "resistivity_times_mean_free_path_1e-16_ohm_m2": 8.39, "lowest_plasma_frequency_eV": 5.16, "highest_plasma_frequency_eV": 7.57, "resistivity_times_mean_free_path_along_best_axis_1e-16_ohm_m2": 5.96, "resistivity_times_mean_free_path_along_worst_axis_1e-16_ohm_m2": 11.6}, "ground_state": {"method": "r²SCAN", "program": "dft", "energy_above_hull_meV_per_atom": 116, "magnetic_order": "none"}, "notes_on_the_results": {"notes": ["The plasma frequency is 7.57 eV along a, 5.75 along c and 5.16 along b, with a root mean square of 6.25.", "The resistivity times λ is 5.96 × 10⁻¹⁶ Ω m² along a, 9.62 along c and 11.6 along b, with a harmonic mean of 8.39.", "The remaining notes are on the crystal's structure and ground state.", "Another structure of this formula, one from the Materials Project in space group Pbcn, lies 6 meV per atom below the crystal."]}, "run_times": {"this_property": ["r²SCAN single point with band energies, 2 runs (6 atoms, 588 k-points): 7 s (bands at 168 k-points) and 8 s (bands at 320 k-points) on 4 vCPUs (AMD EPYC).", "r²SCAN single point with band energies (6 atoms, 588 k-points, bands at 440 k-points): 5 s on 16 vCPUs (AMD EPYC).", "BoltzTraP2, band interpolation and Boltzmann transport, 2 runs (6 atoms): 11 s (5 bands, 440 irreducible k-points) and 14 s (6 bands, 168 irreducible k-points) on 4 vCPUs (AMD EPYC).", "Together these used 4.0 vCPU-minutes."]}}